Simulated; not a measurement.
{"formula": "PbTaSe2", "space_group": "P-6m2", "property": "relaxed structure and ground state", "method": {"name": "optB86b-vdW", "program": "VASP 6.6.1", "in_general": "The crystal is relaxed with density functional theory in VASP, a plane-wave PAW code, using optB86b-vdW, a nonlocal van der Waals functional, with spin. DFT starts from a learned potential's guess (PET-MAD or PET-OMat) where that lies near the starting structure, and from the starting structure too where the guess goes far. A few collinear magnetic orders are tried wherever a moment survives, and the relaxation keeps the starting symmetry unless such an order lowers it. All this is at 0 K, for perfectly ordered crystals, without zero-point energy, spin–orbit coupling or a Hubbard U. VASP gives the energies, forces and stresses, and our own optimiser moves the atoms and the cell, with the stress corrected for the finite cutoff."}, "values": {"volume_Å3_per_atom": 24.3, "density_g_per_cm3": 9.33, "formation_energy_eV_per_atom": -0.663, "band_gap_eV": 0.0, "magnetic_order": "none"}, "structure": {"cell": {"a": 3.452, "c": 9.421}, "sites": [["Pb", "1a", 0, 0, 0], ["Ta", "1d", "1/3", "2/3", 0.5], ["Se", "2g", 0, 0, 0.3232]], "relaxed_in": "optB86b-vdW", "starting_structure": "a measured one from the Crystallography Open Database", "before_relaxation": {"space_group": "P-6m2", "cell": {"a": 3.44, "c": 9.35}, "sites": [["Pb", "1a", 0, 0, 0], ["Ta", "1d", "1/3", "2/3", 0.5], ["Se", "2g", 0, 0, 0.31]]}}, "measured": ["Measured at an unlisted temperature: a = 3.440 Å and c = 9.350 Å (Physica B and C (Netherland) 99, 121, 1980; COD 1537921). The relaxed volume is 1.5% larger. In the measured cell, the relaxed fractional coordinates put every atom within 0.13 Å of its measured place. One Pb atom's 2 nearest Se in the measured crystal lie at a mean of 2.90 Å, and in the relaxed one the same atoms lie at a mean of 3.04 Å. One Ta atom's 6 nearest Se in the measured crystal lie at a mean of 2.66 Å, and in the relaxed one the same atoms lie at a mean of 2.60 Å. Either the calculation or the measurement may be at fault, since published coordinates are often much less sure than the cell."], "notes_on_the_results": {"notes": ["Relaxed PbTaSe₂: space group P-6m2, 4 atoms in the primitive cell, 24.30 Å³ per atom, 9.33 g/cm³", "Neighbours: Pb has 2 Se at 3.05 Å (180° apart) and 6 Pb at 3.45 Å. Ta has 6 Se at 2.60 Å and 6 Ta at 3.45 Å [TaSe₆ trigonal prism]. Se has 3 Ta at 2.60 Å and 1 Pb at 3.05 Å.", "DFT ends in this structure both from the starting structure and from a learned potential's guess.", "Formation energy: −0.663 eV per atom, from fcc Pb (space group Fm-3m), bcc Ta (space group Im-3m) and trigonal Se (space group P3_121).", "Magnetism: no moments. No lower state came from starting with parallel spins.", "Band gap (optB86b-vdW): none, so it is a metal. The density of states at the Fermi level, averaged over about 0.1 eV, is 0.48 per eV per atom."]}, "run_times": {"this_calculation": ["VASP, optB86b-vdW single point, 4 runs (4 atoms, light settings): from 19 s (324 k-points) to 38 s (324 k-points, spin-polarised) on 16 vCPUs, summing to 2.0 min.", "The learned potential PET-OMat, finite-difference Hessian to precondition DFT's relaxation, 3 runs (4 atoms): 7 s each on 4 vCPUs (Intel Xeon), summing to 21 s.", "VASP, optB86b-vdW relaxation, 3 runs (4 atoms): from 60 s (147 k-points, 4 steps) to 4.0 min (1,536 k-points, 3 steps) on 16 vCPUs (AMD EPYC), summing to 6.3 min.", "VASP, optB86b-vdW single point with band energies (4 atoms, 720 k-points, bands at 120 k-points): 49 s on 16 vCPUs (Intel Xeon).", "Together these used 2.5 vCPU-hours."]}}